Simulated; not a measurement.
{"formula": "RbNpVO6", "space_group": "C2", "property": "relaxed structure and formation energy", "method": {"name": "r²SCAN", "program": "dft", "known_error": "On compounds of Pa to Cm in our tests, with or without rVV10, it missed over 50 measured formation enthalpies by 0.07 to 0.08 eV per atom and 147 volumes by 2.2% on average."}, "notes": ["A learned potential took the relaxation's first steps, and DFT finished it. No distortion of lower symmetry was looked for, except any that an order of spins or orbitals brings, so the crystal may be unstable against one.", "The values with spin–orbit coupling rest on a further run, with no atom moved and the spins started along c. All the others leave it out. With Pa to Cm we haven't tested the coupling's effect on the formation energy against measurement, and it can differ much between functionals and between programs.", "The hull is built from a list of measured and predicted phases of these elements, in the same method. Most of those were relaxed by a learned potential and then loosely by DFT, which in a few left the potential's cell as it was.", "In our tests the cohesive energies of 22 transition metals missed by 0.4 eV per atom on average, and a compound carries its elements' errors in proportion.", "In our tests the cohesive energies of Th to Cm missed by up to 1 eV per atom.", "A label such as O1 counts that element's sites, in the structure's order.", "The formation energy is relative to bcc Rb, α-Np, bcc V and O₂ molecules.", "Our list of phases has no other structure of this formula, so none was compared.", "A partly filled 5f shell has several states in r²SCAN, and a calculation can end in one that is up to 0.1 eV per atom above the lowest, with another gap and another ranking of the magnetic orders.", "The moments on neptunium are the spins alone, without the orbital moment, which opposes the spin and is usually as large or larger. The real moments on neptunium, and their order, may be quite different, or they may vanish.", "Neptunium has no stable isotope, so this crystal is radioactive.", "With spin–orbit coupling a gap in r²SCAN is usually too narrow, so it needn't be nearer the real one than the gap without.", "r²SCAN can choose the wrong magnetic order, or give one to a crystal that really has none."], "caution": "Some of these results are doubtful; see the notes after them.", "structure": {"cell": {"a": 5.052, "b": 11.036, "c": 6.096, "beta": 96.32}, "sites": [["Rb", "2a", 0, 0, 0], ["Np", "2b", 0, 0.702, 0.5], ["V", "2b", 0, 0.4206, 0.5], ["O", "4c", 0.141, 0.5238, 0.3417], ["O", "4c", 0.2486, 0.7028, 0.7307], ["O", "4c", 0.2466, 0.8402, 0.3501]], "relaxed_in": "r²SCAN", "before_relaxation": {"source": "a calculated one from the Alexandria database", "space_group": "C2", "cell": {"a": 5.216, "b": 11.014, "c": 6.175, "beta": 95.28}, "sites": [["Rb", "2a", 0, 0, 0], ["Np", "2b", 0, 0.6994, 0.5], ["V", "2b", 0, 0.4148, 0.5], ["O", "4c", 0.1417, 0.5214, 0.3425], ["O", "4c", 0.2399, 0.7007, 0.7325], ["O", "4c", 0.2486, 0.8349, 0.35]]}}, "values": {"formation_energy_eV_per_atom": -2.738, "energy_above_hull_meV_per_atom": 5, "cohesive_energy_eV_per_atom": 5.72, "band_gap_eV": 1.23, "gap_is_direct": true, "least_direct_gap_eV": 1.23, "density_g_per_cm3": 4.62, "volume_Å3_per_atom": 18.76, "magnetic_order": "ferromagnetic", "kind_of_order_is_decided_in_this_method": false, "net_moment_μB_per_formula_unit": 1.0, "formation_energy_with_spin_orbit_eV_per_atom": -2.752, "band_gap_with_spin_orbit_eV": 0.97, "dimensions_of_bonding": 3, "is_polar": true, "nearest_neighbours_Å": {"V–O": 1.7, "Np–O": 1.78, "Rb–O": 2.92}, "neighbours": {"Rb": "6 O (2 at 2.92, 2 at 2.94 and 2 at 2.98 Å) [RbO₆ octahedron, angles 77 to 109°; 2 more O at 3.66 Å]", "Np": "6 O (2 at 1.78, 2 at 2.23 and 2 at 2.34 Å, the nearest two 179° apart)", "V": "4 O (2 at 1.70 and 2 at 1.73 Å) [VO₄ tetrahedron, angles 96 to 118°]", "O1": "1 V at 1.70 Å, 1 Np at 2.34 Å and 1 Rb at 2.92 Å", "O2": "1 Np at 1.78 Å and 1 Rb at 2.98 Å", "O3": "1 V at 1.73 Å, 1 Np at 2.23 Å and 1 Rb at 2.94 Å"}, "shortest_distances_of_other_pairs_Å": {"Np–V": 3.11, "Rb–V": 3.84}, "lowest_mixture_of_other_formulas": [{"formula": "Rb3V5O14", "space_group": "P31m", "share_of_atoms": 0.489, "formation_energy_eV_per_atom": -2.55, "structure_is_from": "the Materials Project"}, {"formula": "NpO3", "space_group": "I4/mcm", "share_of_atoms": 0.267, "formation_energy_eV_per_atom": -2.971, "structure_is_by_analogy": true}, {"formula": "Rb2Np2O7", "space_group": "Imma", "share_of_atoms": 0.244, "formation_energy_eV_per_atom": -2.879, "structure_is_by_analogy": true}], "energy_above_that_mixture_meV_per_atom": 5}, "notes_on_the_results": {"notes": ["Another state ties with parallel spins, which are shown by convention.", "The lowest orders that were compared lie within 1 meV per magnetic atom of each other, so in this method the crystal would order only below about 10 K, if at all, unless other pairs of spins couple more strongly.", "Through its 6 O, Np shares an edge with 1 V, and corners with 2 V. Through its 4 O, V shares an edge with 1 Np, and corners with 2 Np. That count leaves out Rb.", "The magnetic order is undecided, since the lowest states are too close to rank with confidence.", "The gap depends on the order: in r²SCAN and on the same k-points, another state, with opposed spins and no net moment, has a gap that is 0.10 eV wider.", "The band gap is direct, at Γ. Both edges of the gap belong to the majority spin. The valence bands are as high at the zone-boundary point k = (0, 1, 0), to within 0.01 eV. r²SCAN puts the filled 5f levels of neptunium too high and the empty ones too low, so the real gap may be much wider than r²SCAN's, as it was by 1.5 to 2 eV in our tests of three dioxides. Here k is in the reciprocal axes of the conventional cell."]}, "run_times": {"relaxation_and_ground_state": ["The learned potential PET-OMat, first guess at the structure, which DFT may not use (9 atoms): 18 s on 4 vCPUs (AMD EPYC).", "r²SCAN single point, 11 runs: from 9 s (9 atoms, 45 k-points, light settings) to 68 s (18 atoms, 24 k-points, spin-polarised, light settings) on 4 vCPUs, summing to 5.4 min.", "r²SCAN single point, 9 runs (spin-polarised): from 14 s (18 atoms, 20 k-points, light settings) to 98 s (18 atoms, 120 k-points) on 16 vCPUs, summing to 4.8 min.", "r²SCAN relaxation (9 atoms, 60 k-points, spin-polarised, 10 steps): 78 s on 16 vCPUs (Intel Xeon).", "r²SCAN single point with band energies, 2 runs (9 atoms, 240 k-points, spin-polarised): 39 s (bands at 125 k-points) and 44 s (bands at 10 k-points) on 16 vCPUs (Intel Xeon).", "r²SCAN single point with band energies (9 atoms, 45 k-points, bands at 16 k-points, spin-polarised): 20 s on 4 vCPUs (AMD EPYC).", "r²SCAN+SOC single point with band energies, 2 runs (9 atoms, 45 k-points): 39 s (bands at 16 k-points) and 3.7 min (with a search for the band edges over many further k-points) on 16 vCPUs (Intel Xeon).", "Together these used 3.6 vCPU-hours."]}}